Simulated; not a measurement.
{"formula": "BaEr4Si5O17", "space_group": "P2_1/m", "property": "refractive index and optical absorption", "method": {"name": "r²SCAN by independent particles, moved to HSE06's gap, without excitons, local fields, phonons or spin–orbit coupling", "program": "our DFT code", "known_error": "We have no test with 4f electrons held in the core, and in our tests on 54 other crystals with direct gaps over 1.2 eV, it missed the refractive index measured below the gap by 3% on average."}, "notes": ["The 4f electrons of Er are held in the core, so every transition from or to them is missing, and the real crystal can absorb light below these onsets.", "The onsets share the error of HSE06's gap. In our tests on 19 crystals other than halides to which it gave over 6 eV, HSE06 missed the measured gap, mostly an edge of absorption, by 0.65 eV on average, and was usually too narrow.", "The remaining notes are on the crystal's structure and ground state.", "Er is calculated as trivalent, with its 4f electrons held in the core, so their moment and levels are left out. Its PAW file is pslibrary's, regenerated with an added f projector that was set by agreement with VASP.", "The gap in r²SCAN is usually too narrow, but the 4f levels that are left out, above all Pr's and Tb's, can really lie inside a wide gap, and make the real one narrower still."], "values": {"refractive_index_at_long_wavelengths": 1.71, "electronic_permittivity": 2.92, "refractive_index_at_589_nm": 1.73, "refractive_index_at_589_nm_by_polarisation": {"along b": 1.71, "along c": 1.73, "perpendicular to the bc plane": 1.74}, "birefringence_at_long_wavelengths": 0.024, "birefringence_at_589_nm": 0.025, "abbe_number": 67, "onset_of_direct_absorption_at_1_per_μm_eV": 7.35, "onset_above_band_gap_eV": 0.7, "onset_of_direct_absorption_at_10_per_μm_eV": 7.9, "direct_absorption_at_589_nm_per_μm": 0, "efficiency_of_an_ideal_solar_cell_0.5_μm_thick_by_direct_absorption_percent": 0.0}, "structure": {"cell": {"a": 5.488, "b": 19.723, "c": 6.83, "beta": 106.76}, "sites": [["Ba", "2e", 0.2401, 0.25, 0.3107], ["Er", "4f", 0.3025, 0.0384, 0.618], ["Er", "4f", 0.3551, 0.6589, 0.022], ["Si", "2e", 0.0632, 0.25, 0.779], ["Si", "4f", 0.1969, 0.0613, 0.0947], ["Si", "4f", 0.2297, 0.635, 0.4954], ["O", "2a", 0, 0, 0], ["O", "2e", 0.3577, 0.25, 0.9183], ["O", "2e", 0.8614, 0.25, 0.9114], ["O", "4f", 0.0185, 0.1834, 0.6281], ["O", "4f", 0.0397, 0.1289, 0.1114], ["O", "4f", 0.1013, 0.5626, 0.5199], ["O", "4f", 0.3649, 0.6728, 0.7074], ["O", "4f", 0.3711, 0.0735, 0.939], ["O", "4f", 0.3761, 0.0348, 0.3147], ["O", "4f", 0.4216, 0.6288, 0.3525]], "relaxed_in": "r²SCAN", "starting_structure": "a calculated one from the Materials Project"}, "ground_state": {"method": "r²SCAN", "program": "our DFT code", "energy_above_hull_meV_per_atom": 0, "magnetic_order_without_4f_moments": "none"}, "notes_on_the_results": {"notes": ["Every transition is moved up by 1.08 eV, which makes the least direct gap 6.67 eV, as in HSE06. That is also its band gap, to within 0.02 eV.", "The transition across r²SCAN's least direct gap, at Γ, is weak: its Kane energy 2|p|²/m is 0.34 eV, as a mean over polarisations. That is summed over the 2 transitions within about 0.03 eV of the lowest. The first transition at that point whose mean Kane energy is 1 eV or more lies 0.97 eV higher.", "Direct absorption that is under 1 per μm, but can still matter in a thick piece, begins at the least direct gap of 6.67 eV.", "Some polarisation reaches 1 per μm at 7.08 eV, and at 7.54 eV all of them do, a spread of 0.45 eV. The first polarisation lies at 36° from c and the last at 47° from a, 84° apart.", "Up to 14 eV, the mean ε₂, smoothed by 0.1 eV, has a peak of 3.6 at 12.5 eV."]}, "run_times": {"this_property": ["Our DFT code, HSE06 single point with band energies (54 atoms, 10 k-points, bands at 6 k-points): 7.6 min on 32 vCPUs (AMD EPYC).", "Our DFT code, r²SCAN single point with independent-particle optics (54 atoms, 24 k-points, 12-point k-mesh for the optics, 391 bands, k·p interpolation between the k-points): 79 s on 16 vCPUs (AMD EPYC).", "Our DFT code, r²SCAN single point with independent-particle optics (54 atoms, 24 k-points, 1 k-point for the optics, 157 empty bands): 42 s on 16 vCPUs (AMD EPYC).", "Together these used 4.6 vCPU-hours."]}}